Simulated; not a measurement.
{"series": "On α-AlF₃(01-12) at its sixfold site, a reagent hands one Cl to one Al atom, and leaves with one of the surface's halogen atoms", "what_changes": "the reagent", "about": "These values are gathered from the members' own records, and the series may have further members that aren't given here. A pair of members is compared in the methods that have both. The methods disagree on it if two put it in opposite orders, each by more than any stated margin, and it's otherwise too close to tell if one is within that margin. Signs are counted likewise. A percentage is null where the mean size is within the margin. Agreement between methods doesn't show that they're right.", "quantities": [{"quantity": "the barrier from the lowest earlier minimum on the surface to the saddle, in eV"}, {"quantity": "the largest rise on the whole way from the reactants to the products, any desorption included, in eV"}, {"quantity": "the saddle's energy from the gas, in eV"}, {"quantity": "the adsorption energy, in eV", "methods_and_checks": ["A model of a step in thermal atomic layer etching. Materials and reagents are varied systematically, so this pair needn't be a known or workable etch. A star marks what is bound to the surface. Each gas is the one written molecule, though some would condense or form dimers, as those of Al and Ga do strongly. Plane-wave PAW DFT on slabs in the DFT code, with no zero-point terms. A learned potential proposed the structures, r²SCAN+rVV10 converged them, and any other method is a single point on those. This sort missed our check against the temperatures at which chlorosilanes begin to exchange Cl for F on fluoride powders, which tests only an order. Over 14 cases, the path's highest point over the free reagent in r²SCAN+rVV10 put 16 of 22 like pairs (73%) in the measured order, where the mark was 75% and chance gives 50%. No other reagent or sort of surface was tested. Si(CH₃)₄, which doesn't react, lay above SiCl₄ on 5 of the 5 fluorides that have both values, where the mark was 5 of 6. No single step's measured barrier was found. RPBE has no dispersion term, so can put a state that dispersion binds, as it does a large adsorbed molecule, far too high. The methods' agreement is therefore also counted without it. A search with twice the effort and another seed led DFT to a highest saddle or a product over 0.1 eV lower in 8 of 28 repeated cases (by up to 1.19 eV), and to another sort of outcome in 3. On bare oxides alone, it found a lower one in 4 of 7. "], "members": [{"member": "AlCl(CH₃)₂", "note": "F* + AlCl(CH₃)₂ → Cl* + AlF(CH₃)₂. The gas is bound as an adduct, by its Al to the surface's F. Its own record lists a doubt.", "r²SCAN+rVV10": -2.34, "HSE06-D3(BJ)": -2.25, "rev-vdW-DF2": -2.04, "RPBE": -1.13, "ωB97M-V": -2.29}, {"member": "AlCl₂(CH₃)", "note": "F* + AlCl₂(CH₃) → Cl* + AlFCl(CH₃). The gas is bound as an adduct, by its Al to the surface's F. A ligand has all but passed to the surface. Its own record lists a doubt.", "r²SCAN+rVV10": -2.92, "HSE06-D3(BJ)": -2.73, "rev-vdW-DF2": -2.43, "RPBE": -1.11, "ωB97M-V": -2.83}, {"member": "AlCl₃", "note": "F* + AlCl₃ → Cl* + AlFCl₂. The gas is bound as an adduct, by its Al to the surface's F. Its own record lists a doubt.", "r²SCAN+rVV10": -2.88, "HSE06-D3(BJ)": -2.7, "rev-vdW-DF2": -2.37, "RPBE": -1.05, "ωB97M-V": -2.79}, {"member": "BCl₃", "note": "F* + BCl₃ → Cl* + BFCl₂. The gas is bound as an adduct, by its B to the surface's F. Its own record lists a doubt.", "r²SCAN+rVV10": -1.08, "HSE06-D3(BJ)": -0.98, "rev-vdW-DF2": -0.8, "RPBE": 0.17, "ωB97M-V": -1.07}, {"member": "CCl₄", "note": "F* + CCl₄ → Cl* + CFCl₃. Its own record lists a doubt.", "r²SCAN+rVV10": -0.69, "HSE06-D3(BJ)": -0.56, "rev-vdW-DF2": -0.51, "RPBE": 0.4, "ωB97M-V": -0.62}, {"member": "GaCl₃", "note": "F* + GaCl₃ → Cl* + GaFCl₂. The gas is bound as an adduct, by its Ga to the surface's F.", "HSE06-D3(BJ)": -1.92, "rev-vdW-DF2": -1.62, "RPBE": -0.3, "ωB97M-V": -2.04}, {"member": "GeCl₄", "note": "F* + GeCl₄ → Cl* + GeFCl₃. Its own record lists a doubt.", "r²SCAN+rVV10": -0.73, "HSE06-D3(BJ)": -0.66, "rev-vdW-DF2": -0.54, "RPBE": 0.33, "ωB97M-V": -0.71}, {"member": "HCl", "note": "F* + HCl → Cl* + HF. Its own record lists a doubt.", "r²SCAN+rVV10": -1.12, "HSE06-D3(BJ)": -0.99, "rev-vdW-DF2": -0.94, "RPBE": -0.37, "ωB97M-V": -0.96}, {"member": "NbCl₅", "note": "F* + NbCl₅ → Cl* + NbFCl₄. The gas is bound as an adduct, by its Nb to the surface's F. Its own record lists a doubt.", "r²SCAN+rVV10": -1.8, "HSE06-D3(BJ)": -1.7, "rev-vdW-DF2": -1.46, "RPBE": -0.21, "ωB97M-V": -1.82}, {"member": "SOCl₂", "note": "F* + SOCl₂ → Cl* + SOFCl. Its own record lists a doubt.", "r²SCAN+rVV10": -1.52, "HSE06-D3(BJ)": -1.47, "rev-vdW-DF2": -1.26, "RPBE": -0.41, "ωB97M-V": -1.61}, {"member": "SiCl(CH₃)₃", "note": "F* + SiCl(CH₃)₃ → Cl* + SiF(CH₃)₃. Its own record lists a doubt.", "r²SCAN+rVV10": -1.15, "HSE06-D3(BJ)": -1.09, "rev-vdW-DF2": -0.98, "RPBE": -0.04, "ωB97M-V": -1.13}, {"member": "SiCl₂(CH₃)₂", "note": "F* + SiCl₂(CH₃)₂ → Cl* + SiFCl(CH₃)₂. Its own record lists a doubt.", "r²SCAN+rVV10": -1.02, "HSE06-D3(BJ)": -0.97, "rev-vdW-DF2": -0.84, "RPBE": 0.09, "ωB97M-V": -1.0}, {"member": "SiCl₃(CH₃)", "note": "F* + SiCl₃(CH₃) → Cl* + SiFCl₂(CH₃). Its own record lists a doubt.", "r²SCAN+rVV10": -0.86, "HSE06-D3(BJ)": -0.8, "rev-vdW-DF2": -0.68, "RPBE": 0.24, "ωB97M-V": -0.84}, {"member": "SiCl₄", "note": "F* + SiCl₄ → Cl* + SiFCl₃. Its own record lists a doubt.", "r²SCAN+rVV10": -0.69, "HSE06-D3(BJ)": -0.64, "rev-vdW-DF2": -0.52, "RPBE": 0.39, "ωB97M-V": -0.67}, {"member": "SiHCl(CH₃)₂", "note": "F* + SiHCl(CH₃)₂ → Cl* + SiHF(CH₃)₂. Its own record lists a doubt.", "r²SCAN+rVV10": -1.11, "HSE06-D3(BJ)": -1.04, "rev-vdW-DF2": -0.93, "RPBE": -0.05, "ωB97M-V": -1.1}, {"member": "SnCl₄", "note": "F* + SnCl₄ → Cl* + SnFCl₃. The gas is bound as an adduct, by its Sn to the surface's F. Its own record lists a doubt.", "r²SCAN+rVV10": -1.5, "HSE06-D3(BJ)": -1.29, "rev-vdW-DF2": -1.11, "RPBE": 0.19, "ωB97M-V": -1.37}, {"member": "TiCl₄", "note": "F* + TiCl₄ → Cl* + TiFCl₃. The gas is bound as an adduct, by its Ti to the surface's F. Its own record lists a doubt.", "r²SCAN+rVV10": -1.62, "HSE06-D3(BJ)": -1.49, "rev-vdW-DF2": -1.22, "RPBE": 0.08, "ωB97M-V": -1.55}]}, {"quantity": "the reaction energy, in eV", "methods_and_checks": ["A model of a step in thermal atomic layer etching. Materials and reagents are varied systematically, so this pair needn't be a known or workable etch. A star marks what is bound to the surface. Each gas is the one written molecule, though some would condense or form dimers, as those of Al and Ga do strongly. Plane-wave PAW DFT on slabs in the DFT code, with no zero-point terms. A learned potential proposed the structures, r²SCAN+rVV10 converged them, and any other method is a single point on those. This sort missed our check against the temperatures at which chlorosilanes begin to exchange Cl for F on fluoride powders, which tests only an order. Over 14 cases, the path's highest point over the free reagent in r²SCAN+rVV10 put 16 of 22 like pairs (73%) in the measured order, where the mark was 75% and chance gives 50%. No other reagent or sort of surface was tested. Si(CH₃)₄, which doesn't react, lay above SiCl₄ on 5 of the 5 fluorides that have both values, where the mark was 5 of 6. No single step's measured barrier was found. RPBE has no dispersion term, so can put a state that dispersion binds, as it does a large adsorbed molecule, far too high. The methods' agreement is therefore also counted without it. A search with twice the effort and another seed led DFT to a highest saddle or a product over 0.1 eV lower in 8 of 28 repeated cases (by up to 1.19 eV), and to another sort of outcome in 3. On bare oxides alone, it found a lower one in 4 of 7. "], "members": [{"member": "AlCl(CH₃)₂", "note": "F* + AlCl(CH₃)₂ → Cl* + AlF(CH₃)₂. Its own record lists a doubt.", "r²SCAN+rVV10": 0.13, "HSE06-D3(BJ)": 0.1, "rev-vdW-DF2": 0.1, "RPBE": 0.21, "ωB97M-V": 0.1}, {"member": "AlCl₂(CH₃)", "note": "F* + AlCl₂(CH₃) → Cl* + AlFCl(CH₃). Its own record lists a doubt.", "r²SCAN+rVV10": 0.11, "HSE06-D3(BJ)": 0.08, "rev-vdW-DF2": 0.09, "RPBE": 0.19, "ωB97M-V": 0.07}, {"member": "AlCl₃", "note": "F* + AlCl₃ → Cl* + AlFCl₂. Its own record lists a doubt.", "r²SCAN+rVV10": 0.12, "HSE06-D3(BJ)": 0.09, "rev-vdW-DF2": 0.1, "RPBE": 0.2, "ωB97M-V": 0.08}, {"member": "BCl₃", "note": "F* + BCl₃ → Cl* + BFCl₂. Its own record lists a doubt.", "r²SCAN+rVV10": -0.25, "HSE06-D3(BJ)": -0.29, "rev-vdW-DF2": -0.21, "RPBE": -0.12, "ωB97M-V": -0.3}, {"member": "CCl₄", "note": "F* + CCl₄ → Cl* + CFCl₃. Its own record lists a doubt.", "r²SCAN+rVV10": 0.09, "HSE06-D3(BJ)": 0.07, "rev-vdW-DF2": 0.18, "RPBE": 0.2, "ωB97M-V": 0.1}, {"member": "GaCl₃", "note": "F* + GaCl₃ → Cl* + GaFCl₂.", "r²SCAN+rVV10": 0.7, "HSE06-D3(BJ)": 0.68, "rev-vdW-DF2": 0.69, "RPBE": 0.75, "ωB97M-V": 0.68}, {"member": "GeCl₄", "note": "F* + GeCl₄ → Cl* + GeFCl₃. Its own record lists a doubt.", "r²SCAN+rVV10": 0.43, "HSE06-D3(BJ)": 0.42, "rev-vdW-DF2": 0.46, "RPBE": 0.51, "ωB97M-V": 0.41}, {"member": "HCl", "note": "F* + HCl → Cl* + HF. Its own record lists a doubt.", "r²SCAN+rVV10": 0.35, "HSE06-D3(BJ)": 0.25, "rev-vdW-DF2": 0.35, "RPBE": 0.41, "ωB97M-V": 0.31}, {"member": "NbCl₅", "note": "F* + NbCl₅ → Cl* + NbFCl₄. Its own record lists a doubt.", "r²SCAN+rVV10": 0.11, "HSE06-D3(BJ)": 0.11, "rev-vdW-DF2": 0.13, "RPBE": 0.16, "ωB97M-V": 0.03}, {"member": "SOCl₂", "note": "F* + SOCl₂ → Cl* + SOFCl. Its own record lists a doubt.", "r²SCAN+rVV10": 0.3, "HSE06-D3(BJ)": 0.23, "rev-vdW-DF2": 0.36, "RPBE": 0.43, "ωB97M-V": 0.15}, {"member": "SiCl(CH₃)₃", "note": "F* + SiCl(CH₃)₃ → Cl* + SiF(CH₃)₃. The surface after is in the lowest form that was found with the ligand on that atom, and not the path's own. Its own record lists a doubt.", "r²SCAN+rVV10": -0.04, "rev-vdW-DF2": -0.01, "RPBE": 0.07, "HSE06-D3(BJ)": -0.05, "ωB97M-V": -0.07}, {"member": "SiCl₂(CH₃)₂", "note": "F* + SiCl₂(CH₃)₂ → Cl* + SiFCl(CH₃)₂. The surface after is in the lowest form that was found with the ligand on that atom, and not the path's own. Its own record lists a doubt.", "r²SCAN+rVV10": -0.12, "rev-vdW-DF2": -0.08, "RPBE": 0.01, "HSE06-D3(BJ)": -0.12, "ωB97M-V": -0.14}, {"member": "SiCl₃(CH₃)", "note": "F* + SiCl₃(CH₃) → Cl* + SiFCl₂(CH₃). Its own record lists a doubt.", "r²SCAN+rVV10": -0.17, "HSE06-D3(BJ)": -0.17, "rev-vdW-DF2": -0.12, "RPBE": -0.03, "ωB97M-V": -0.19}, {"member": "SiCl₄", "note": "F* + SiCl₄ → Cl* + SiFCl₃. Its own record lists a doubt.", "r²SCAN+rVV10": -0.19, "HSE06-D3(BJ)": -0.19, "rev-vdW-DF2": -0.13, "RPBE": -0.04, "ωB97M-V": -0.21}, {"member": "SiHCl(CH₃)₂", "note": "F* + SiHCl(CH₃)₂ → Cl* + SiHF(CH₃)₂. Its own record lists a doubt.", "r²SCAN+rVV10": -0.04, "HSE06-D3(BJ)": -0.05, "rev-vdW-DF2": -0.02, "RPBE": 0.09, "ωB97M-V": -0.07}, {"member": "SnCl₄", "note": "F* + SnCl₄ → Cl* + SnFCl₃. Its own record lists a doubt.", "r²SCAN+rVV10": 0.68, "HSE06-D3(BJ)": 0.68, "rev-vdW-DF2": 0.68, "RPBE": 0.72, "ωB97M-V": 0.67}, {"member": "TiCl₄", "note": "F* + TiCl₄ → Cl* + TiFCl₃. Its own record lists a doubt.", "r²SCAN+rVV10": 0.14, "HSE06-D3(BJ)": 0.11, "rev-vdW-DF2": 0.14, "RPBE": 0.17, "ωB97M-V": 0.07}], "agreement": {"margin": 0.03, "all methods but RPBE": {"on_each_member's_sign": {"agree": 14, "disagree": 0, "too_close_to_tell": 3}, "on_each_pair's_order": {"agree": 117, "disagree": 4, "too_close_to_tell": 15}}, "all methods": {"on_each_member's_sign": {"agree": 12, "disagree": 2, "too_close_to_tell": 3}, "on_each_pair's_order": {"agree": 117, "disagree": 5, "too_close_to_tell": 14}}, "HSE06-D3(BJ) against r²SCAN+rVV10": {"on_each_member's_sign": {"agree": 17, "disagree": 0}, "on_each_pair's_order": {"agree": 118, "disagree": 0, "too_close_to_tell": 18}, "mean_difference": -0.0235, "mean_absolute_difference_as_percent_of_the_mean_size": 10.1, "mean_absolute_difference_in_changes_between_members_as_percent_of_their_mean_size": 8.8}, "rev-vdW-DF2 against r²SCAN+rVV10": {"on_each_member's_sign": {"agree": 15, "disagree": 0, "too_close_to_tell": 2}, "on_each_pair's_order": {"agree": 117, "disagree": 2, "too_close_to_tell": 17}, "mean_difference": 0.0212, "mean_absolute_difference_as_percent_of_the_mean_size": 13.1, "mean_absolute_difference_in_changes_between_members_as_percent_of_their_mean_size": 12.3}, "ωB97M-V against r²SCAN+rVV10": {"on_each_member's_sign": {"agree": 16, "disagree": 0, "too_close_to_tell": 1}, "on_each_pair's_order": {"agree": 118, "disagree": 0, "too_close_to_tell": 18}, "mean_difference": -0.0388, "mean_absolute_difference_as_percent_of_the_mean_size": 17.1, "mean_absolute_difference_in_changes_between_members_as_percent_of_their_mean_size": 11.1}, "RPBE against r²SCAN+rVV10": {"on_each_member's_sign": {"agree": 13, "disagree": 2, "too_close_to_tell": 2}, "on_each_pair's_order": {"agree": 117, "disagree": 0, "too_close_to_tell": 19}, "mean_difference": 0.0929, "mean_absolute_difference_as_percent_of_the_mean_size": 39.8, "mean_absolute_difference_in_changes_between_members_as_percent_of_their_mean_size": 14.1}}}]}